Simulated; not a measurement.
{"formula": "Hf4CuSi", "space_group": "P4/mcc", "property": "optical response and colour of a metal", "method": {"name": "r²SCAN", "program": "dft", "known_error": "In our tests on 21 metals, its reflectance near 633 nm missed the measured one by 4 percentage points in the median, but by 19 to 28 in copper, TiN and AuAl₂, and in an earlier test by 38 in VN."}, "notes": ["The spectrum is that of independent particles, without local fields or spin–orbit coupling. The free electrons' damping isn't calculated, but taken as 0.1 eV. The transitions between bands are smeared by 0.1 eV, and their lifetimes, which would smooth peaks and dips, are left out.", "A reflectance is a flat surface's at normal incidence, and the colour is that of its mirror reflection in daylight. They and ε are means over polarisations. The film is free-standing and has that mean ε, and the sunlight is AM1.5G. The sphere is far smaller than the wavelength, and a value for a range is a mean over photon energy.", "The lowest plasmon is taken as the first energy at which ε₁ rises through zero with an ε₂ under 2, or under 5 if that zero is sharp. The strongest peak of energy loss can lie far higher. Over 8 eV ε₁ often grazes zero, so the plasmon can be many eV wide, and another zero could have counted. Its energy hasn't been tested against measurement."], "structure": {"cell": {"a": 6.554, "c": 5.175}, "sites": [["Hf", "8m", 0.1564, 0.3435, 0], ["Cu", "2a", 0, 0, 0.25], ["Si", "2c", 0.5, 0.5, 0.25]], "relaxed_in": "r²SCAN", "starting_structure": "a calculated one from the Alexandria database"}, "values": {"unscreened_plasma_energy_of_free_electrons_eV": 3.0, "least_unscreened_plasma_energy_over_polarisations_eV": 2.52, "polarisation_of_plasmon_and_onset": "along c", "lowest_plasmon_eV": 17.08, "interband_onset_eV": null, "reflectance_percent": {"450 nm": 47, "550 nm": 54, "633 nm": 54, "650 nm": 54}, "permittivity_at_633_nm": {"ε1": 0.35, "ε2": 19}, "interband_ε2": {"0.5 eV": 78, "0.75 eV": 57, "1 eV": 41, "1.25 eV": 27, "1.5 eV": 20, "2 eV": 19, "3 eV": 12, "5 eV": 7.7}, "colour_CIELAB": {"L*": 78, "a*": 0, "b*": 6, "C*": 6}, "sunlight_absorbed_by_an_opaque_piece_percent": 41, "daylight_through_a_10_nm_film_percent": 27, "width_of_hyperbolic_range_eV": 0.0, "absorption_of_a_small_sphere_in_water_um2_per_um3": {"400 to 700 nm": 17, "700 to 1350 nm": 5.7}, "mean_interband_ε2_from_800_to_2500_nm": 41}, "ground_state": {"method": "r²SCAN", "program": "dft", "energy_above_hull_meV_per_atom": 56, "magnetic_order": "none"}, "notes_on_the_results": {"notes": ["The free electrons' plasma energy is 3.00 eV (2.5 across c and 3.8 along c). The plasmon is given for light polarised along c, where the crystal conducts best. That polarisation's ε₁ first rises through zero at 3.09 eV, but with an ε₂ of 11 that is too damped to count as a plasmon. The lowest zero that is sharp, or has little loss, is the plasmon at 17.08 eV.", "Up to 8 eV, the mean ε₂ of the transitions between bands has a local peak of 9.0 at 7.1 eV. For light polarised along c, the ε₂ of the transitions between bands is already over 1 at 0.3 eV, the lowest energy that is looked at, so no onset is given. A clear window, in which it stays under 1 just above the plasmon, is looked for only where the plasmon lies under 5 eV.", "At 633 nm, by axis, ε is 3.8 + 20i across c and −6.5 + 16i along c. Depending on the polarisation, it reflects 51% across c and 59% along c, a contrast of 8 points.", "The absorption of a small sphere of it in water has no strong, clear peak between 0.5 and 5 eV, but rises to 53 μm² per μm³ by 5 eV. The sphere's plasmon needs ε₁ near −3.5 and a small ε₂.", "From 3.76 eV to 4.78 eV, ε₁ is negative for one polarisation and positive for another, and that is the widest of several such stretches. But to count as hyperbolic it has to be larger in size than ε₂ in both, and no such range is 0.05 eV wide. Within that stretch it comes nearest at 4.40 eV, where ε is 1.1 + 8.7i across c and −2.4 + 7.9i along c."]}, "run_times": {"this_property": ["r²SCAN single point with independent-particle optics (12 atoms, 300 k-points, 150-point k-mesh for the optics, 233 bands, k·p interpolation between the k-points): 3.8 min on 4 vCPUs (Intel Xeon)."]}}